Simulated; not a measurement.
{"formula": "C11H11N5O5", "space_group": "P-1", "property": "electric field gradients and quadrupole couplings", "method": {"name": "r²SCAN+rVV10", "program": "dft", "known_error": "In our tests on 74 crystals, 83 quadrupole couplings of various elements lay typically 10% from the measured ones, and within 25% four times in five, though small ones can be far off."}, "notes": ["The gradients are for atoms at rest. Vzz is the tensor's principal value of largest size. A coupling is the size of eQVzz/h, for the isotope's tabulated quadrupole moment Q (Stone, IAEA, INDC(NDS)-0833, 2021). A site's number counts its element's sites in the structure's order.", "Our tests had no ²H, and no ¹⁴N in a molecule. Where water or a CH₃, NH₃ or NH₄ group turns, a measured coupling is an average, and can be far smaller."], "caution": "Some of these results are doubtful; see the notes after them.", "values": {"sites": {"C1": {"Vzz_1e21_V_per_m2": 3.07, "asymmetry": 0.72}, "C2": {"Vzz_1e21_V_per_m2": 3.36, "asymmetry": 0.29}, "C3": {"Vzz_1e21_V_per_m2": 0.46, "asymmetry": 0.55}, "C4": {"Vzz_1e21_V_per_m2": 3.37, "asymmetry": 0.13}, "C5": {"Vzz_1e21_V_per_m2": 2.35, "asymmetry": 0.79}, "C6": {"Vzz_1e21_V_per_m2": -3.28, "asymmetry": 0.62}, "C7": {"Vzz_1e21_V_per_m2": -3.0, "asymmetry": 0.73}, "C8": {"Vzz_1e21_V_per_m2": 2.75, "asymmetry": 0.48}, "C9": {"Vzz_1e21_V_per_m2": 3.68, "asymmetry": 0.67}, "C10": {"Vzz_1e21_V_per_m2": 3.39, "asymmetry": 0.29}, "C11": {"Vzz_1e21_V_per_m2": 3.36, "asymmetry": 0.11}, "H1": {"Vzz_1e21_V_per_m2": 2.82, "asymmetry": 0.04, "isotope": "2H", "quadrupole_coupling_size_MHz": 0.195, "highest_NQR_line_MHz": 0.148}, "H2": {"Vzz_1e21_V_per_m2": 2.87, "asymmetry": 0.05, "isotope": "2H", "quadrupole_coupling_size_MHz": 0.198, "highest_NQR_line_MHz": 0.151}, "H3": {"Vzz_1e21_V_per_m2": 2.88, "asymmetry": 0.12, "isotope": "2H", "quadrupole_coupling_size_MHz": 0.199, "highest_NQR_line_MHz": 0.155}, "H4": {"Vzz_1e21_V_per_m2": 2.83, "asymmetry": 0.22, "isotope": "2H", "quadrupole_coupling_size_MHz": 0.195, "highest_NQR_line_MHz": 0.157}, "H5": {"Vzz_1e21_V_per_m2": 3.49, "asymmetry": 0.19, "isotope": "2H", "quadrupole_coupling_size_MHz": 0.241, "highest_NQR_line_MHz": 0.192}, "H6": {"Vzz_1e21_V_per_m2": 3.56, "asymmetry": 0.18, "isotope": "2H", "quadrupole_coupling_size_MHz": 0.246, "highest_NQR_line_MHz": 0.195}, "H7": {"Vzz_1e21_V_per_m2": 1.59, "asymmetry": 0.2, "isotope": "2H", "quadrupole_coupling_size_MHz": 0.11, "highest_NQR_line_MHz": 0.088}, "H8": {"Vzz_1e21_V_per_m2": 3.27, "asymmetry": 0.18, "isotope": "2H", "quadrupole_coupling_size_MHz": 0.226, "highest_NQR_line_MHz": 0.179}, "H9": {"Vzz_1e21_V_per_m2": 2.87, "asymmetry": 0.04, "isotope": "2H", "quadrupole_coupling_size_MHz": 0.198, "highest_NQR_line_MHz": 0.151}, "H10": {"Vzz_1e21_V_per_m2": 2.7, "asymmetry": 0.23, "isotope": "2H", "quadrupole_coupling_size_MHz": 0.186, "highest_NQR_line_MHz": 0.15}, "H11": {"Vzz_1e21_V_per_m2": 2.86, "asymmetry": 0.05, "isotope": "2H", "quadrupole_coupling_size_MHz": 0.198, "highest_NQR_line_MHz": 0.151}, "O1": {"Vzz_1e21_V_per_m2": -22.2, "asymmetry": 0.65, "isotope": "17O", "quadrupole_coupling_size_MHz": 13.7, "highest_NQR_line_MHz": 3.85}, "O2": {"Vzz_1e21_V_per_m2": 12.2, "asymmetry": 0.08, "isotope": "17O", "quadrupole_coupling_size_MHz": 7.56, "highest_NQR_line_MHz": 2.27}, "O3": {"Vzz_1e21_V_per_m2": -21.5, "asymmetry": 0.72, "isotope": "17O", "quadrupole_coupling_size_MHz": 13.3, "highest_NQR_line_MHz": 3.68}, "O4": {"Vzz_1e21_V_per_m2": 12.3, "asymmetry": 0.61, "isotope": "17O", "quadrupole_coupling_size_MHz": 7.64, "highest_NQR_line_MHz": 2.16}, "O5": {"Vzz_1e21_V_per_m2": -13.9, "asymmetry": 0.25, "isotope": "17O", "quadrupole_coupling_size_MHz": 8.59, "highest_NQR_line_MHz": 2.54}, "N1": {"Vzz_1e21_V_per_m2": 6.0, "asymmetry": 0.87, "Vzz_axis": "at 30° to its shortest bond (to C)", "isotope": "14N", "quadrupole_coupling_size_MHz": 2.96, "highest_NQR_line_MHz": 2.87}, "N2": {"Vzz_1e21_V_per_m2": -8.17, "asymmetry": 0.22, "Vzz_axis": "at 89° to the line to its nearest atom, an H", "isotope": "14N", "quadrupole_coupling_size_MHz": 4.04, "highest_NQR_line_MHz": 3.26}, "N3": {"Vzz_1e21_V_per_m2": -2.7, "asymmetry": 0.03, "Vzz_axis": "at 60° to its shortest bond (to O)", "isotope": "14N", "quadrupole_coupling_size_MHz": 1.34, "highest_NQR_line_MHz": 1.01}, "N4": {"Vzz_1e21_V_per_m2": -7.16, "asymmetry": 0.44, "Vzz_axis": "at 81° to the line to its nearest atom, an H", "isotope": "14N", "quadrupole_coupling_size_MHz": 3.54, "highest_NQR_line_MHz": 3.04}, "N5": {"Vzz_1e21_V_per_m2": -6.49, "asymmetry": 0.35, "Vzz_axis": "at 88° to the line to its nearest atom, an H", "isotope": "14N", "quadrupole_coupling_size_MHz": 3.21, "highest_NQR_line_MHz": 2.69}}}, "structure": {"cell": {"a": 7.151, "b": 9.442, "c": 10.103, "alpha": 102.59, "beta": 107.26, "gamma": 109.25}, "sites": [["C", "2i", 0.004, 0.1505, 0.3131], ["C", "2i", 0.1003, 0.4252, 0.1121], ["C", "2i", 0.116, 0.1596, 0.4565], ["C", "2i", 0.1577, 0.3484, 0.0084], ["C", "2i", 0.2, 0.0399, 0.221], ["C", "2i", 0.2496, 0.5004, 0.2578], ["C", "2i", 0.2727, 0.1003, 0.4789], ["C", "2i", 0.3588, 0.343, 0.0519], ["C", "2i", 0.4209, 0.2592, 0.9409], ["C", "2i", 0.4502, 0.4961, 0.3044], ["C", "2i", 0.4968, 0.5847, 0.8], ["H", "2i", 0.0575, 0.5743, 0.9182], ["H", "2i", 0.0476, 0.2928, 0.8931], ["H", "2i", 0.0797, 0.2086, 0.5477], ["H", "2i", 0.1512, 0.9658, 0.0055], ["H", "2i", 0.1997, 0.7586, 0.6348], ["H", "2i", 0.2355, 0.806, 0.8194], ["H", "2i", 0.3394, 0.1672, 0.7268], ["H", "2i", 0.3453, 0.9248, 0.1193], ["H", "2i", 0.34, 0.5874, 0.7676], ["H", "2i", 0.4228, 0.9936, 0.3712], ["H", "2i", 0.4368, 0.4423, 0.5815], ["O", "2i", 0.0274, 0.6081, 0.3199], ["O", "2i", 0.2905, 0.2198, 0.804], ["O", "2i", 0.3133, 0.6391, 0.4971], ["O", "2i", 0.3883, 0.0987, 0.6016], ["O", "2i", 0.4182, 0.7682, 0.0219], ["N", "2i", 0.047, 0.0924, 0.1964], ["N", "2i", 0.1537, 0.7984, 0.7156], ["N", "2i", 0.1925, 0.588, 0.3652], ["N", "2i", 0.2552, 0.9888, 0.1108], ["N", "2i", 0.3067, 0.0374, 0.3559]], "relaxed_in": "r²SCAN+rVV10", "starting_structure": "a measured one from the Crystallography Open Database"}, "ground_state": {"method": "r²SCAN+rVV10", "program": "dft", "energy_above_hull_meV_per_atom": 237, "magnetic_order": "none"}, "notes_on_the_results": {"notes": ["By Löwdin's projections, N2's p orbital along the axis of Vzz holds 1.69 electrons, and the two across it 1.28 each on average; N4's p orbital along the axis of Vzz holds 1.66 electrons, and the two across it 1.29 each on average; N5's p orbital along the axis of Vzz holds 1.57 electrons, and the two across it 1.25 each on average. These counts move charge from anions to cations, so they compare only between sites with like neighbours, and to about 0.03 electron. In our tests such counts followed large changes of a gradient, but not always those of about 10%.", "Where the asymmetry is near 1, Vzz's sign and axis say little.", "The remaining notes are on the crystal's structure and ground state.", "Its volume ends 8% smaller than in the measured structure from which it began. The calculation leaves out thermal and zero-point expansion.", "In our tests on crystals of molecules, so narrow a gap in r²SCAN+rVV10 was typically 25 to 40% narrower than HSE06's, which may itself be too narrow."]}, "run_times": {"this_property": ["r²SCAN+rVV10 single point with electric field gradients (64 atoms, 72 k-points): 21 s on 16 vCPUs (AMD EPYC).", "r²SCAN+rVV10 single point (64 atoms, 72 k-points): 35 s on 16 vCPUs (AMD EPYC).", "Together these used 15 vCPU-minutes."]}}